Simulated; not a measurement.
{"formula": "CoNiB", "space_group": "Fdd2", "property": "plasma frequency and Fermi velocity", "method": {"name": "r²SCAN", "program": "The DFT code and BoltzTraP2 26.3.1", "known_error": "In our tests on 28 metals, its plasma frequencies missed the measured ones by 13% in the median and were mostly too high, most of all in the magnets Fe and FeSn, at 1.7 and 2.6 times the measured."}, "notes": ["BoltzTraP2 interpolated the bands from 343 irreducible k-points. The sums over the Fermi surface are at 300 K, without spin–orbit coupling. The plasma frequency is Drude's, unscreened. All electrons are taken to have one mean free path λ, which isn't calculated. Correlations that make electrons heavier are left out.", "These are the figures of the magnetic order that is given, and can change much with that order.", "The remaining notes are on the crystal's structure and ground state.", "r²SCAN puts the magnetic metals Cr, Fe and Co too low in energy beside many of their compounds, so one that has been made can seem unstable, most of all where that element is among its competing phases."], "caution": "The crystal's structure or ground state is in some doubt; see the notes after the results.", "structure": {"cell": {"a": 7.856, "b": 9.261, "c": 6.068}, "sites": [["Co", "16b", 0.0235, 0.1296, 0], ["Ni", "16b", 0.0733, 0.119, 0.5759], ["B", "16b", 0.0502, 0.2281, 0.2786]], "relaxed_in": "r²SCAN", "starting_structure": "a calculated one from the Alexandria database"}, "values": {"plasma_frequency_eV": 2.86, "rms_fermi_velocity_1e5_m_per_s": 2.25, "resistivity_times_mean_free_path_1e-16_ohm_m2": 15.4, "lowest_plasma_frequency_eV": 2.65, "highest_plasma_frequency_eV": 3.09, "resistivity_times_mean_free_path_along_best_axis_1e-16_ohm_m2": 12.4, "resistivity_times_mean_free_path_along_worst_axis_1e-16_ohm_m2": 18.9, "spin_polarisation_of_current_percent": 43}, "ground_state": {"method": "r²SCAN", "program": "dft", "energy_above_hull_meV_per_atom": 119, "magnetic_order": "ferromagnetic"}, "notes_on_the_results": {"notes": ["The plasma frequency is 3.09 eV along a, 2.81 along b and 2.65 along c, with a root mean square of 2.86.", "The resistivity times λ is 12.4 × 10⁻¹⁶ Ω m² along a, 16.4 along c and 18.9 along b, with a harmonic mean of 15.4.", "The mean plasma frequency is 2.41 eV for the majority spin and 1.53 eV for the minority spin, which add in squares. In these sums the two spins have 0.23 and 0.34 states per eV and atom, with root-mean-square velocities of 3.00 and 1.55 × 10⁵ m/s. With one relaxation time, the current's spin polarisation is 43%, in favour of the majority spin.", "The remaining notes are on the crystal's structure and ground state.", "Another structure of this formula, one from Alexandria in space group Fmmm, lies 99 meV per atom below the crystal.", "DFT often gives a metal weak moments that the real one lacks, so this one's may not be real."]}, "run_times": {"this_property": ["r²SCAN single point with band energies, 3 runs (12 atoms, 768 k-points, spin-polarised): from 25 s (bands at 320 k-points) to 80 s (bands at 343 k-points) on 16 vCPUs, summing to 2.7 min.", "BoltzTraP2, band interpolation and Boltzmann transport, 2 runs (12 atoms, 16 bands): 6 s (129 irreducible k-points) and 7 s (343 irreducible k-points) on 4 vCPUs (AMD EPYC).", "Together these used 44 vCPU-minutes."]}}